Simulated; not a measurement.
{"formula": "KNaSrBr4", "space_group": "Imma", "property": "refractive index and optical absorption", "method": {"name": "r²SCAN+rVV10 by independent particles, moved to HSE06's gap, without excitons, local fields, phonons or spin–orbit coupling", "program": "dft", "known_error": "In our tests on 54 crystals with direct gaps over 1.2 eV, it missed the refractive index measured below the gap by 3% on average, while Abbe numbers were about a quarter too high, and absorption near the edge was often only half the measured."}, "notes": ["The onsets rest on HSE06's gap, which is too narrow in such halides, and leave out excitons, which lower a real edge and so take back part of that error. In our tests on five, that gap lay from 1.5 eV under the measured edge of absorption to 0.3 above it.", "The remaining notes are on the crystal's structure and ground state.", "The gap of a halide in r²SCAN+rVV10 is typically 25 to 35% too narrow, by our tests."], "caution": "Some of these results are doubtful; see the notes after them.", "values": {"refractive_index_at_long_wavelengths": 1.67, "electronic_permittivity": 2.79, "refractive_index_at_589_nm": 1.7, "refractive_index_at_589_nm_by_polarisation": {"along a": 1.68, "along b": 1.7, "along c": 1.7}, "birefringence_at_long_wavelengths": 0.018, "birefringence_at_589_nm": 0.02, "abbe_number": 36, "onset_of_direct_absorption_at_1_per_μm_eV": 5.37, "onset_above_band_gap_eV": 0.13, "onset_of_direct_absorption_at_10_per_μm_eV": 6.71, "direct_absorption_at_589_nm_per_μm": 0, "efficiency_of_an_ideal_solar_cell_0.5_μm_thick_by_direct_absorption_percent": 0.0}, "structure": {"cell": {"a": 9.976, "b": 9.587, "c": 9.95}, "sites": [["K", "4e", 0, 0.25, 0.5865], ["Na", "4c", 0.25, 0.25, 0.25], ["Sr", "4a", 0, 0, 0], ["Br", "8h", 0, 0.0586, 0.2949], ["Br", "8i", 0.1892, 0.25, -0.0356]], "relaxed_in": "r²SCAN+rVV10", "starting_structure": "a calculated one from the Alexandria database"}, "ground_state": {"method": "r²SCAN+rVV10", "program": "dft", "energy_above_hull_meV_per_atom": 58, "magnetic_order": "none"}, "notes_on_the_results": {"notes": ["Every transition is moved up by 0.63 eV, which makes the least direct gap 5.24 eV, as in HSE06. That is also its band gap.", "The transition across r²SCAN+rVV10's least direct gap, at Γ, is allowed: its Kane energy 2|p|²/m is 1.57 eV, as a mean over polarisations (0.00 along a, 4.7 along b and 0.00 along c).", "Some polarisation reaches 1 per μm at 5.26 eV, and at 5.53 eV all of them do, a spread of 0.28 eV. By axis, it is first reached at 5.52 eV along a, 5.26 eV along b and 5.53 eV along c.", "Up to 12 eV, the mean ε₂, smoothed by 0.1 eV, has peaks of 4.4 at 7.7 eV, 4.3 at 9.1 eV and 3.9 at 9.8 eV.", "Spin–orbit coupling, which is left out, narrows the band gap by 0.08 eV, and may move the onsets by as much.", "The remaining notes are on the crystal's structure and ground state.", "The crystal's relaxation moved far from the starting structure."]}, "run_times": {"this_property": ["HSE06 single point with band energies (14 atoms, 16 k-points, bands at 3 k-points): 16 s on 16 vCPUs (Intel Xeon).", "r²SCAN+rVV10 single point with independent-particle optics (14 atoms, 32 k-points, 148 bands, k·p interpolation between the k-points): 72 s on 4 vCPUs (Intel Xeon).", "r²SCAN+rVV10 single point with independent-particle optics (14 atoms, 32 k-points, 1 k-point for the optics, 54 empty bands): 39 s on 4 vCPUs (Intel Xeon).", "Together these used 12 vCPU-minutes."]}}